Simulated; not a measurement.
{"series": "On bare β-Ga₂O₃(010), one Ga atom takes one acnac after another", "what_changes": "their number", "about": "These values are gathered from the members' own records, and the series may have further members that aren't given here. A pair of members is compared in the methods that have both. The methods disagree on it if two put it in opposite orders, each by more than any stated margin, and it's otherwise too close to tell if one is within that margin. Signs are counted likewise. A percentage is null where the mean size is within the margin. Agreement between methods doesn't show that they're right.", "quantities": [{"quantity": "the energy to take up the last ligand from its acid, in eV", "methods_and_checks": ["A model of a step in thermal atomic layer etching. Materials and reagents are varied systematically, so this pair needn't be a known or workable etch. Each value is the energy of its equation's right side less the left, so a large positive one is a very unfavourable step. What isn't in square brackets is a gas. Each gas is the one written molecule, though some would condense or form dimers, as those of Al and Ga do strongly. Plane-wave PAW DFT, with no zero-point terms. Learned potentials proposed the structures, r²SCAN+rVV10 converged them, and any other method is a single point on those. RPBE has no dispersion term, so can put a state that dispersion binds, as it does a large adsorbed molecule, far too high. This sort missed our check against whether acetylacetone etches oxide powders continuously, a little or not at all, which tests only an order. Over 9 cases, the energy of an atom's whole removal from one flat face in r²SCAN+rVV10 put 7 of 20 like pairs (35%) in the measured order, where the mark was 75% and chance gives 50%. So these energies alone don't tell which oxides an acid etches. No other acid was tested. Split afterwards, 4 of 6 pairs of one valence were right, but only 3 of the other 14. The likely reason is that these energies lack the entropy of the gas that is used up, and so favour a metal that takes more ligands. With two or more ligands on the atom, one search alone can miss a far lower form. "], "members": [{"member": "1", "note": "[surface] + Hacnac → [Ga with 1 acnac, 1 H]. With 1 acnac, 1 of the surface's own O has changed site. That state's energy includes this, on which the methods can differ much. acnac is 4-iminopent-2-en-2-olate. The whole face can rebuild to a lower form.", "r²SCAN+rVV10": -4.05, "HSE06-D3(BJ)": -4.1, "rev-vdW-DF2": -3.55, "RPBE": -2.36, "ωB97M-V": -4.21}, {"member": "2", "note": "[Ga with 1 acnac, 1 H] + Hacnac → [Ga with 2 acnac, 2 H]. With 1 acnac, 1 of the surface's own O has changed site. That state's energy includes this, on which the methods can differ much. With 2 acnac, 1 of the surface's own O has changed site. That state's energy includes this, on which the methods can differ much. With 2 acnac, the Ga atom has moved 4.0 Å from its site, and is already partly removed. acnac is 4-iminopent-2-en-2-olate. The whole face can rebuild to a lower form. Its own record lists a doubt.", "r²SCAN+rVV10": -2.19, "HSE06-D3(BJ)": -2.07, "rev-vdW-DF2": -1.85, "RPBE": -1.03, "ωB97M-V": -2.08}, {"member": "3", "note": "[Ga with 2 acnac, 2 H] + Hacnac → [Ga with 3 acnac, 3 H]. With 2 acnac, 1 of the surface's own O has changed site. That state's energy includes this, on which the methods can differ much. With 2 acnac, the Ga atom has moved 4.0 Å from its site, and is already partly removed. With 3 acnac, 1 of the surface's own O has changed site. That state's energy includes this, on which the methods can differ much. With 3 acnac, the Ga atom has moved 3.5 Å from its site, and is already partly removed. acnac is 4-iminopent-2-en-2-olate. The whole face can rebuild to a lower form. Its own record lists a doubt.", "r²SCAN+rVV10": -2.55, "HSE06-D3(BJ)": -2.39, "rev-vdW-DF2": -1.99, "RPBE": 0.55, "ωB97M-V": -2.68}], "agreement": {"margin": 0.03, "all methods but RPBE": {"on_each_member's_sign": {"agree": 3, "disagree": 0}, "on_each_pair's_order": {"agree": 3, "disagree": 0}}, "all methods": {"on_each_member's_sign": {"agree": 2, "disagree": 1}, "on_each_pair's_order": {"agree": 2, "disagree": 1}}, "HSE06-D3(BJ) against r²SCAN+rVV10": {"on_each_member's_sign": {"agree": 3, "disagree": 0}, "on_each_pair's_order": {"agree": 3, "disagree": 0}, "mean_difference": 0.0767, "mean_absolute_difference_as_percent_of_the_mean_size": 3.8, "mean_absolute_difference_in_changes_between_members_as_percent_of_their_mean_size": 11.3}, "rev-vdW-DF2 against r²SCAN+rVV10": {"on_each_member's_sign": {"agree": 3, "disagree": 0}, "on_each_pair's_order": {"agree": 3, "disagree": 0}, "mean_difference": 0.467, "mean_absolute_difference_as_percent_of_the_mean_size": 15.9, "mean_absolute_difference_in_changes_between_members_as_percent_of_their_mean_size": 11.8}, "ωB97M-V against r²SCAN+rVV10": {"on_each_member's_sign": {"agree": 3, "disagree": 0}, "on_each_pair's_order": {"agree": 3, "disagree": 0}, "mean_difference": -0.06, "mean_absolute_difference_as_percent_of_the_mean_size": 4.6, "mean_absolute_difference_in_changes_between_members_as_percent_of_their_mean_size": 14.5}, "RPBE against r²SCAN+rVV10": {"on_each_member's_sign": {"agree": 2, "disagree": 1}, "on_each_pair's_order": {"agree": 2, "disagree": 1}, "mean_difference": 1.98, "mean_absolute_difference_as_percent_of_the_mean_size": 67.7, "mean_absolute_difference_in_changes_between_members_as_percent_of_their_mean_size": 104.3}}}]}